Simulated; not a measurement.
{"formula": "NdIrP", "space_group": "I4_1md", "property": "relaxed structure and formation energy", "method": {"name": "r²SCAN", "program": "our DFT code", "known_error": "On compounds of trivalent lanthanides with 4f in the core in our tests, it missed measured volumes by 1.5% and five formation enthalpies by 0.1 eV per atom on average. Its competing phases and elements may have used one too. Put on one zero, their energies agreed within 0.13 meV per atom in nine of ten, but about one magnetic run in fifty ended in another state."}, "notes": ["A learned potential took the relaxation's first steps, and DFT finished it. No distortion of lower symmetry was looked for, except any that an order of spins or orbitals brings, so the crystal may be unstable against one.", "The values with spin–orbit coupling rest on a further run, with no atom moved. All the others leave it out. The coupling's change in the states at the Fermi level is from a coarse mesh of k-points, which in our tests left it up to 0.06 per eV per atom off.", "The hull is built from a list of measured and predicted phases of these elements, in the same method. Most of those were relaxed by a learned potential and then loosely by DFT, which in a few left the potential's cell as it was.", "The states at the Fermi level are averaged over about 0.1 eV.", "The formation energy is relative to double hcp Nd, fcc Ir and black P (measured enthalpies usually start from red P or else from white P, which lies higher).", "A real form can lie above another if it is made at high pressure or temperature. DFT can also misrank two forms, as r²SCAN puts rutile above anatase, and hcp Co above bcc.", "Nd is calculated as trivalent, with its 4f electrons held in the core, so their moment and levels are left out. Its PAW file is pslibrary's, regenerated with an added f projector that was set by agreement with VASP.", "Holding 4f in the core leaves false steps in formation energy from one lanthanide to the next. The energy above the hull mostly cancels these steps. A frozen 4f shell overstates the lanthanides' contraction.", "Its values with spin–orbit coupling are our DFT code's without it, plus the changes that VASP finds in r²SCAN, since our DFT code can't add it with our PAW files that hold 4f electrons in the core."], "values": {"formation_energy_eV_per_atom": -1.294, "energy_above_hull_meV_per_atom": 50, "band_gap_eV": 0.0, "states_at_fermi_level_per_eV_per_atom": 0.55, "unenhanced_sommerfeld_coefficient_mJ_per_K2_per_mol_of_atoms": 1.29, "density_g_per_cm3": 10.23, "volume_Å3_per_atom": 19.88, "magnetic_order_without_4f_moments": "none", "formation_energy_with_spin_orbit_eV_per_atom": -1.294, "band_gap_with_spin_orbit_eV": 0.0, "states_at_fermi_level_with_spin_orbit_per_eV_per_atom": 0.61, "dimensions_of_bonding": 3, "is_polar": true, "nearest_neighbours_Å": {"Ir–P": 2.36, "Nd–Ir": 3.07}, "neighbours": {"Nd": "6 Ir (2 at 3.07 and 4 at 3.16 Å) and 6 P (4 at 3.11 and 2 at 3.18 Å) [NdP₆ trigonal prism]", "Ir": "3 P (2 at 2.36 and 1 at 2.37 Å) and 6 Nd (2 at 3.07 and 4 at 3.16 Å) [IrP₃ trigonal plane]", "P": "3 Ir (2 at 2.36 and 1 at 2.37 Å) and 6 Nd (4 at 3.11 and 2 at 3.18 Å)"}, "lowest_mixture_of_other_formulas": [{"formula": "Nd4Ir8P7", "space_group": "P2_1/m", "share_of_atoms": 0.452, "formation_energy_eV_per_atom": -1.15, "structure_is_by_analogy": true}, {"formula": "NdP", "space_group": "Fm-3m", "share_of_atoms": 0.333, "formation_energy_eV_per_atom": -1.793, "structure_is_from": "the Materials Project"}, {"formula": "NdIr2", "space_group": "Fd-3m", "share_of_atoms": 0.214, "formation_energy_eV_per_atom": -0.775, "structure_is_from": "the Materials Project"}], "energy_above_that_mixture_meV_per_atom": -10}, "structure": {"cell": {"a": 4.103, "c": 14.17}, "sites": [["Nd", "4a", 0, 0, 0], ["Ir", "4a", 0, 0, 0.4115], ["P", "4a", 0, 0, 0.5789]], "relaxed_in": "r²SCAN", "before_relaxation": {"source": "a calculated one from the Materials Project", "space_group": "I4_1md", "cell": {"a": 4.111, "c": 14.162}, "sites": [["Nd", "4a", 0, 0, 0], ["Ir", "4a", 0, 0, 0.4112], ["P", "4a", 0, 0, 0.579]]}}, "notes_on_the_results": {"notes": ["Through its 6 P, Nd shares faces with 2 Nd, edges with 6 Nd and 6 Ir, and corners with 12 Nd (Nd–P–Nd 134 to 138°) and 6 Ir. Through its 3 P, Ir shares edges with 6 Nd, and corners with 6 Nd and 6 Ir (Ir–P–Ir 120 to 121°).", "The crystal lies 50 meV per atom above another structure of this formula, one from Alexandria in space group P2_13. That structure has a formation energy of −1.343 eV per atom and 20.2 Å³ per atom, and is listed with 12 atoms in its primitive cell. On its own mesh of k-points, that structure's gap is zero in r²SCAN.", "The relaxed crystal is itself among the listed phases, one from the Materials Project, and the Materials Project or the COD lists a sample in its space group.", "No lower state came from starting with parallel or opposed spins."]}, "run_times": {"relaxation_and_ground_state": ["Our DFT code, r²SCAN single point, 7 runs (6 atoms): from 7 s (288 k-points, light settings) to 22 s (288 k-points, spin-polarised, light settings) on 4 vCPUs (AMD EPYC), summing to 1.8 min.", "Our DFT code, r²SCAN single point, 2 runs (spin-polarised, light settings): 22 s (12 atoms, 144 k-points) and 39 s (24 atoms, 72 k-points) on 16 vCPUs (AMD EPYC).", "Our DFT code, r²SCAN relaxation (6 atoms, 400 k-points, 6 steps): 23 s on 4 vCPUs (AMD EPYC).", "Our DFT code, r²SCAN single point with band energies (6 atoms, 400 k-points, bands at 172 k-points): 21 s on 4 vCPUs (AMD EPYC)."]}}